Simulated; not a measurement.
{"formula": "C36H26N8", "space_group": "P-1", "property": "Bader charges", "method": {"name": "r²SCAN+rVV10, with Bader's analysis of the density", "program": "our DFT code", "known_error": "In our tests on over 100 crystals, our DFT code's and VASP's mean charges of an element differed by 0.01 e in the median, and by about 0.3 e at most, in perchlorates, where our DFT code's match a calculation with all the electrons."}, "notes": ["Sites are numbered by element in the order of the structure's list, and are given only where an element's atoms differ by 0.05 e or more.", "A Bader charge is not an oxidation state: in a salt it's usually smaller, and in an alloy it also counts how the atoms share the space.", "Our own script averages the atoms' charges, and gives any maximum of the density on a bond between two like atoms of a non-metal or metalloid to those atoms."], "caution": "The crystal's structure or ground state is in some doubt; see the notes after the results.", "structure": {"cell": {"a": 5.621, "b": 8.481, "c": 14.342, "alpha": 103.97, "beta": 91.34, "gamma": 95.3}, "sites": [["C", "2i", -0.0003, 0.0217, 0.2882], ["C", "2i", 0.0078, 0.8718, 0.0918], ["C", "2i", 0.0173, 0.8966, 0.61], ["C", "2i", 0.0773, 0.3101, 0.5358], ["C", "2i", 0.1417, 0.2346, 0.4425], ["C", "2i", 0.1776, 0.1734, 0.8541], ["C", "2i", 0.1822, 0.0989, 0.757], ["C", "2i", 0.1879, 0.0648, 0.2336], ["C", "2i", 0.1906, 0.9901, 0.1362], ["C", "2i", 0.2168, 0.5649, 0.6593], ["C", "2i", 0.2433, 0.8638, 0.4743], ["C", "2i", 0.3023, 0.5472, 0.1839], ["C", "2i", 0.3248, 0.6507, 0.8346], ["C", "2i", 0.3431, 0.4481, 0.0946], ["C", "2i", 0.3668, 0.5518, 0.7448], ["C", "2i", 0.3989, 0.4403, 0.4968], ["C", "2i", 0.4478, 0.5471, 0.2637], ["C", "2i", 0.4693, 0.6504, 0.9145], ["H", "2i", 0.0092, 0.8152, 0.0155], ["H", "2i", 0.027, 0.5543, 0.6744], ["H", "2i", 0.157, 0.6246, 0.1924], ["H", "2i", 0.1798, 0.7286, 0.8416], ["H", "2i", 0.2311, 0.4489, 0.0321], ["H", "2i", 0.2643, 0.6842, 0.6452], ["H", "2i", 0.3193, 0.2674, 0.8868], ["H", "2i", 0.327, 0.1325, 0.715], ["H", "2i", 0.3296, 0.1577, 0.2673], ["H", "2i", 0.336, 0.0259, 0.0949], ["H", "2i", 0.4002, 0.9085, 0.4416], ["H", "2i", 0.4103, 0.6229, 0.3328], ["H", "2i", 0.4349, 0.727, 0.9842], ["N", "2i", 0.1116, 0.7338, 0.4198], ["N", "2i", 0.2077, 0.9435, 0.5643], ["N", "2i", 0.2416, 0.4424, 0.5699], ["N", "2i", 0.344, 0.3178, 0.4204]], "relaxed_in": "r²SCAN+rVV10", "starting_structure": "a measured one from the Crystallography Open Database"}, "values": {"mean_charges_e": {"C": 0.23, "H": 0.07, "N": -1.28}, "charges_of_unlike_sites_e": {"C1": -0.02, "C2": -0.05, "C3": 0.57, "C4": 1.07, "C5": 0.49, "C6": -0.04, "C7": -0.03, "C8": -0.05, "C9": -0.04, "C10": 0.34, "C11": 1.15, "C12": -0.04, "C13": -0.05, "C14": -0.05, "C15": -0.03, "C16": 1.06, "C17": -0.04, "C18": -0.05, "H1": 0.05, "H2": 0.09, "H3": 0.07, "H4": 0.05, "H5": 0.04, "H6": 0.09, "H7": 0.06, "H8": 0.09, "H9": 0.1, "H10": 0.05, "H11": 0.1, "H12": 0.08, "H13": 0.04, "N1": -1.3, "N2": -1.29, "N3": -1.3, "N4": -1.21}, "mean_basin_volumes_Å3": {"C": 10.2, "H": 6.6, "N": 14.0}}, "ground_state": {"method": "r²SCAN+rVV10", "program": "our DFT code", "energy_above_hull_meV_per_atom": 199, "magnetic_order": "none"}, "notes_on_the_results": {"notes": ["The remaining notes are on the crystal's structure and ground state.", "In our tests on crystals of molecules, so narrow a gap in r²SCAN+rVV10 was typically 25 to 40% narrower than HSE06's, which may itself be too narrow."]}, "run_times": {"this_property": ["Our DFT code, r²SCAN+rVV10 single point with Bader charges (70 atoms, 64 k-points): 40 s on 16 vCPUs (AMD EPYC)."]}}